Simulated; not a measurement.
{"property": "the formation energy and dipole of a step, from a vicinal face", "crystal": "NiSi₂, in the fluorite structure", "terrace": "(111)", "step": "the A step (close-packed, with a square microfacet)", "vicinal_face": "(112)", "PBEsol_sizes_ang": {"terraces' width": 8.8, "step's period": 3.81, "step's height": 3.11}, "series": ["The A step (close-packed, with a square microfacet) on NiSi₂(111), by the terraces' width", "The A step (close-packed, with a square microfacet) between (111) terraces, on the (112) faces of fluorite crystals, by the crystal"], "method": "Plane-wave PAW DFT in VASP 6.6.1, in r²SCAN+rVV10, PBEsol, RPBE and LDA, with the datasets Si and Ni (made for PBE), a cutoff of 400 eV and 0.3 eV of first-order Methfessel–Paxton smearing, from which the energies are extrapolated to none. In rVV10, b is 11.95. PBEsol relaxed the atoms, keeping their symmetry, until no force passed 0.010 eV/Å, with rough real-space projectors and 24 k-points in the whole zone. Each method's energy is a single point on that structure, stretched to the method's own bulk lattice, on 108 k-points in PBEsol and as dense a mesh in the others. Each slab's energy includes a small correction for the truncation of its Ewald sum. The runs have no spin. There is no spin–orbit, zero-point or thermal term. No reconstruction was tried, though some real faces and edges have one.", "definitions": "A vicinal face is a regular staircase of terraces and steps, each one layer high. The step's energy is the face's energy less that of its terraces, for each period or length of step, so it includes the steps' interaction at this spacing. The terraces' part is read from a straight line through the energies of relaxed flat slabs of 3 to 8 layers, whose single points have 841 k-points, at as many Ni atoms for the area projected on the terrace. That fit, and the mean that gives the terrace's work function, weight the thicker slabs more. A layer is the three atomic planes Si–Ni–Si, and the terrace ends in a whole one. The edge can end at different rows of atoms, and 3 such endings are given, from the lowest in PBEsol up. Each is the one that lacks fewest neighbours for its composition, of those in which each of the layer's planes ends in a whole row. Compositions that are off by 1.5 atoms or more in each period weren't tried, nor edges with a singly bonded atom. No edge with partly filled rows or swapped atoms was tried. An edge with more or less Si has an energy that depends on the chemical potentials. It's given midway between the limits that the pure elements set at 0 K, and at each limit, though other compounds may narrow that range. The dipole is the fall in the work function from the flat terrace's, times the face's area for each period of step and the vacuum's permittivity, and is positive with its positive end outward. Each slab was cut from the bulk crystal with a centre of inversion, so that its two faces are alike, and no atom is held. Lengths are in Å, and atoms are listed from the outermost in. Neighbours are those within 2.80 Å as cut. An atom's move and the mean change in its distances to them are from the slab as cut. Its d centre is the mean energy of its filled d states, relative to the Fermi level.", "known_errors": "This method missed our check against 13 measured step energies, some of which are free energies at high temperature. r²SCAN+rVV10's median error was 17% (PBEsol 11%, LDA 14%, RPBE 41%), within our mark of 20%, but only 61% of clearly different pairs came in the right order, where we asked for 80%. Its eight values on Cu, Ag, Pt and Pb were all within 20%, and two on TiN(100) within 31%. On Nb(110) it was five times the measured value, whose surface probably held oxygen. Its dipoles were 28% under the measured one on Cu(111), and 76% under on Pt(111). In PBEsol tests, steps' energies on Cu(111), Cu(100), Ru(0001), Mo(110) and Ir(111) stayed within ±1.5% in slabs 16 to 24 Å thick. Al's were up to 17% higher at 18 Å than at 24 Å with a denser k-mesh and wider smearing, and their dipoles were up to 3.5 times as large, or of the other sign. From 24 to 36 Å, four of Al's then stayed within ±3%, though their dipoles still moved by 10 to 28%. One on Ir(110) varied by ±9% from 18 to 30 Å, one on Pb(100) by ±10% from 18 to 24 Å, and one on Pb(111) by ±13% from 18 to 36 Å. On wide terraces of Cu and Ag, a k-mesh 1.7 times as dense each way moved them by 1 to 3%. Relaxing in each method moved those on Cu, Ru, Mo and TiN(100) by at most 0.5%. None of 13 steps found a lower structure when shaken in a cell twice as long.", "endings": [{"ending": "the first, in which the atom with fewest neighbours is Si, with 5, and each period has no excess of either element", "step_energy_meV_per_period": {"r²SCAN+rVV10": 788, "PBEsol": 805, "RPBE": 626, "LDA": 841}, "step_energy_meV_per_ang": {"r²SCAN+rVV10": 207.2, "PBEsol": 211.3, "RPBE": 161.6, "LDA": 221.7}, "agreement": "The methods agree on its sign, and their range is 28% of their mean.", "changes_in_PBEsol's_energy_per_period_in_numerical_checks": {"a slab about 13 Å thick in place of 18": "-9 meV (1%)", "a k-mesh about 1.25 times as coarse each way": "+3 meV (0%)", "the two flat slabs of the nearest thicknesses in place of the line through all": "-18 meV (2%)"}, "trial_with_spin": "In r²SCAN+rVV10, on the relaxation's k-mesh and begun with 1 μB on each transition-metal atom, the thinner slab kept no moment over 0.05 μB.", "vicinal_face's_surface_energy_J_per_m2": {"r²SCAN+rVV10": 1.635, "PBEsol": 1.518, "RPBE": 1.116, "LDA": 1.591}, "vicinal_face's_work_function_eV": {"r²SCAN+rVV10": 4.96, "PBEsol": 4.86, "RPBE": 4.69, "LDA": 5.02}, "step_dipole_debye_per_period": {"r²SCAN+rVV10": -0.272, "PBEsol": -0.271, "RPBE": -0.207, "LDA": -0.3}, "change_in_PBEsol's_dipole_on_the_thinner_slab": "-0.022 debye (8%)", "in_PBEsol": {"missing_neighbours_per_period_beyond_the_terraces'": 2.67, "fall_in_the_step's_energy_by_relaxation_meV_per_period": 221, "slab": {"face": "(112)", "atoms": {"Si": 30, "Ni": 15}, "thickness_in_the_terrace's_layers": 5.6, "cell_ang": [[3.813, 0.0, 0.0], [0.0, 9.339, 0.0], [0.0, 0.0, 27.4]], "upper_face's_atoms_that_lack_neighbours": ["Si at 1.91 5.32 21.33; 5 neighbours; moved by +0.00 -0.12 -0.08; bonds -2.6%", "Si at 1.91 0.69 21.31; 6 neighbours; moved by +0.00 -0.09 -0.10; bonds -1.6%", "Ni at 1.91 3.02 21.23; 5 neighbours; moved by +0.00 -0.10 -0.17; bonds -2.9%; d centre -2.51 eV", "Si at 0.00 6.79 20.47; 8 neighbours; moved by +0.00 -0.22 +0.17; bonds +1.5%", "Si at 0.00 2.19 20.37; 9 neighbours; moved by +0.00 -0.15 +0.07; bonds -0.3%", "Ni at 0.00 -0.19 20.27; 7 neighbours; moved by +0.00 -0.19 -0.03; bonds -0.3%; d centre -3.07 eV"]}}}, {"ending": "the second, in which the atom with fewest neighbours is Si, with 5, and each period has 1 more Si atom than the crystal and its terraces would have", "step_energy_meV_per_period": {"r²SCAN+rVV10": 1063, "PBEsol": 934, "RPBE": 894, "LDA": 963}, "step_energy_meV_per_ang": {"r²SCAN+rVV10": 279.8, "PBEsol": 244.9, "RPBE": 230.8, "LDA": 254.0}, "agreement": "The methods agree on its sign, and their range is 18% of their mean.", "step_energy_at_the_Ni-rich_limit_meV_per_period": {"r²SCAN+rVV10": 1335, "PBEsol": 1272, "RPBE": 1128, "LDA": 1308}, "step_energy_at_the_Si-rich_limit_meV_per_period": {"r²SCAN+rVV10": 792, "PBEsol": 596, "RPBE": 660, "LDA": 618}, "changes_in_PBEsol's_energy_per_period_in_numerical_checks": {"a slab about 13 Å thick in place of 18": "-33 meV (4%)", "a k-mesh about 1.25 times as coarse each way": "-12 meV (1%)", "the two flat slabs of the nearest thicknesses in place of the line through all": "-18 meV (2%)"}, "trial_with_spin": "In r²SCAN+rVV10, on the relaxation's k-mesh and begun with 1 μB on each transition-metal atom, the thinner slab kept no moment over 0.05 μB.", "vicinal_face's_surface_energy_J_per_m2": {"r²SCAN+rVV10": 1.76, "PBEsol": 1.576, "RPBE": 1.233, "LDA": 1.647}, "vicinal_face's_work_function_eV": {"r²SCAN+rVV10": 4.82, "PBEsol": 4.7, "RPBE": 4.6, "LDA": 4.83}, "step_dipole_debye_per_period": {"r²SCAN+rVV10": -0.134, "PBEsol": -0.124, "RPBE": -0.117, "LDA": -0.125}, "change_in_PBEsol's_dipole_on_the_thinner_slab": "-0.040 debye (32%)", "in_PBEsol": {"missing_neighbours_per_period_beyond_the_terraces'": 2.67, "fall_in_the_step's_energy_by_relaxation_meV_per_period": 163, "slab": {"face": "(112)", "atoms": {"Si": 32, "Ni": 15}, "thickness_in_the_terrace's_layers": 5.6, "cell_ang": [[3.813, 0.0, 0.0], [0.0, 9.339, 0.0], [0.0, 0.0, 29.6]], "upper_face's_atoms_that_lack_neighbours": ["Si at 0.00 3.97 23.34; 5 neighbours; moved by +0.00 +0.08 -0.26; bonds -3.0%", "Si at 1.91 5.45 22.52; 7 neighbours; moved by +0.00 +0.00 +0.01; bonds -1.5%", "Si at 1.91 0.73 22.42; 6 neighbours; moved by +0.00 -0.05 -0.08; bonds -1.7%", "Ni at 1.91 3.05 22.39; 7 neighbours; moved by +0.00 -0.07 -0.11; bonds -0.7%; d centre -3.18 eV", "Si at 0.00 6.86 21.51; 8 neighbours; moved by +0.00 -0.14 +0.10; bonds +0.7%", "Ni at 0.00 -0.14 21.40; 7 neighbours; moved by +0.00 -0.14 +0.00; bonds -0.5%; d centre -3.20 eV"]}}}, {"ending": "the third, in which the atom with fewest neighbours is Ni, with 4, and each period has 1 fewer Si atom than the crystal and its terraces would have", "step_energy_meV_per_period": {"r²SCAN+rVV10": 1014, "PBEsol": 1043, "RPBE": 704, "LDA": 1111}, "step_energy_meV_per_ang": {"r²SCAN+rVV10": 266.8, "PBEsol": 273.6, "RPBE": 181.9, "LDA": 293.0}, "agreement": "The methods agree on its sign, and their range is 42% of their mean.", "step_energy_at_the_Ni-rich_limit_meV_per_period": {"r²SCAN+rVV10": 743, "PBEsol": 705, "RPBE": 470, "LDA": 766}, "step_energy_at_the_Si-rich_limit_meV_per_period": {"r²SCAN+rVV10": 1286, "PBEsol": 1381, "RPBE": 939, "LDA": 1456}, "changes_in_PBEsol's_energy_per_period_in_numerical_checks": {"a slab about 13 Å thick in place of 18": "-34 meV (3%)", "a k-mesh about 1.25 times as coarse each way": "-4 meV (0%)", "the two flat slabs of the nearest thicknesses in place of the line through all": "-26 meV (3%)"}, "trial_with_spin": "In r²SCAN+rVV10, on the relaxation's k-mesh and begun with 1 μB on each transition-metal atom, the thinner slab kept no moment over 0.05 μB.", "vicinal_face's_surface_energy_J_per_m2": {"r²SCAN+rVV10": 1.737, "PBEsol": 1.625, "RPBE": 1.15, "LDA": 1.714}, "vicinal_face's_work_function_eV": {"r²SCAN+rVV10": 4.59, "PBEsol": 4.51, "RPBE": 4.35, "LDA": 4.69}, "step_dipole_debye_per_period": {"r²SCAN+rVV10": 0.078, "PBEsol": 0.059, "RPBE": 0.133, "LDA": 0.006}, "change_in_PBEsol's_dipole_on_the_thinner_slab": "-0.022 debye (37%)", "in_PBEsol": {"missing_neighbours_per_period_beyond_the_terraces'": 2.67, "fall_in_the_step's_energy_by_relaxation_meV_per_period": 190, "slab": {"face": "(112)", "atoms": {"Ni": 16, "Si": 30}, "thickness_in_the_terrace's_layers": 6.0, "cell_ang": [[3.813, 0.0, 0.0], [0.0, 9.339, 0.0], [0.0, 0.0, 28.5]], "upper_face's_atoms_that_lack_neighbours": ["Si at 0.95 2.25 22.40; 6 neighbours; moved by +0.00 -0.09 -0.11; bonds -1.9%", "Ni at 0.95 4.48 22.30; 4 neighbours; moved by +0.00 -0.19 -0.21; bonds -5.3%; d centre -2.36 eV", "Si at 2.86 3.80 21.42; 9 neighbours; moved by +0.00 -0.09 +0.02; bonds -0.9%", "Ni at 2.86 1.45 21.33; 7 neighbours; moved by +0.00 -0.10 -0.07; bonds -1.1%; d centre -3.25 eV", "Si at 2.86 8.50 21.33; 6 neighbours; moved by +0.00 -0.06 -0.08; bonds -1.9%", "Ni at 0.95 7.68 20.29; 7 neighbours; moved by +0.00 -0.10 -0.01; bonds -1.0%; d centre -3.29 eV", "Si at 0.95 5.38 20.29; 9 neighbours; moved by +0.00 -0.06 -0.01; bonds -0.5%"]}}}], "terrace's_surface_energy_J_per_m2": {"r²SCAN+rVV10": 1.356, "PBEsol": 1.226, "RPBE": 0.894, "LDA": 1.282}, "terrace's_work_function_eV": {"r²SCAN+rVV10": 4.68, "PBEsol": 4.57, "RPBE": 4.48, "LDA": 4.7}, "crystal's_formation_energy_eV_per_formula_unit": {"r²SCAN+rVV10": -1.09, "PBEsol": -1.35, "RPBE": -0.94, "LDA": -1.38}, "bulk_lattices_ang": {"r²SCAN+rVV10": {"a": 5.376}, "PBEsol": {"a": 5.392}, "RPBE": {"a": 5.476}, "LDA": {"a": 5.363}}, "doubts": ["Some of these results are doubtful; see the notes after them."], "notes_on_the_results": {"doubts": ["Of the second ending: The thinner slab moves PBEsol's dipole of -0.124 debye by 0.040, so the dipoles are only rough.", "Of the third ending: The thinner slab moves PBEsol's dipole of 0.059 debye by 0.022, so the dipoles are only rough."]}, "run_times": ["r²SCAN+rVV10 fit of a bulk lattice, in VASP, 3 runs (1 to 3 atoms): 257 to 470 s each on 16 vCPUs (AMD EPYC).", "PBEsol fit of a bulk lattice, in VASP, 3 runs (1 to 3 atoms): 43 to 123 s each on 16 vCPUs (AMD EPYC).", "RPBE fit of a bulk lattice, in VASP, 3 runs (1 to 3 atoms): 58 to 82 s each on 16 vCPUs (AMD EPYC, Intel Xeon).", "LDA fit of a bulk lattice, in VASP, 3 runs (1 to 3 atoms): 60 to 122 s each on 16 vCPUs (AMD EPYC, Intel Xeon).", "PBEsol relaxation of a slab, in VASP, 6 runs (32 to 47 atoms): 205 to 823 s each on 32 vCPUs (AMD EPYC, Intel Xeon).", "r²SCAN+rVV10 single point of a slab, in VASP, 6 runs (32 to 47 atoms): 318 to 1,892 s each on 32 vCPUs (AMD EPYC).", "PBEsol relaxation of a slab, in VASP, 6 runs (9 to 24 atoms): 129 to 945 s each on 16 vCPUs (AMD EPYC).", "r²SCAN+rVV10 single point of a slab, in VASP, 7 runs (9 to 24 atoms): 321 to 1,868 s each on 16 vCPUs (AMD EPYC, Intel Xeon).", "PBEsol single point of a slab, in VASP, 9 runs (32 to 47 atoms): 224 to 968 s each on 32 vCPUs (AMD EPYC, Intel Xeon).", "PBEsol single point of a slab, in VASP, 6 runs (9 to 24 atoms): 83 to 506 s each on 16 vCPUs (AMD EPYC, Intel Xeon).", "RPBE single point of a slab, in VASP, 3 runs (45 to 47 atoms): 773 to 1,130 s each on 32 vCPUs (AMD EPYC).", "RPBE single point of a slab, in VASP, 6 runs (9 to 24 atoms): 113 to 579 s each on 16 vCPUs (AMD EPYC, Intel Xeon).", "LDA single point of a slab, in VASP, 3 runs (45 to 47 atoms): 794 to 939 s each on 32 vCPUs (AMD EPYC).", "LDA single point of a slab, in VASP, 6 runs (9 to 24 atoms): 104 to 566 s each on 16 vCPUs (AMD EPYC)."]}